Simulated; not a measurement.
{"formula": "LiNb3O8", "space_group": "Cm", "property": "electronic permittivity and Born charges", "method": {"name": "HSE06 perturbation theory, with the ions held, on the structure from r²SCAN", "program": "dft", "known_error": "In our tests of HSE06 on 19 crystals without moments, the electronic permittivity was typically 2% from the measured one, and at worst 35% too low."}, "notes": ["The indices and the reflectance, at normal incidence, hold well below the gap and above the vibrations, and the polarisability is by Clausius and Mossotti's relation. A single permittivity is a mean over directions, and the single index and the reflectance follow from the mean electronic permittivity. The principal indices are listed lowest first, and the birefringence is their spread.", "Tensors have x along a and y in the plane of a and b, and a Born tensor is that of the atom at its site's listed position, with a row for each direction of the field. An element's sites are numbered in the structure's order.", "The structure's stability wasn't tested in HSE06.", "The remaining notes are on the crystal's structure and ground state.", "The gap in r²SCAN is typically 20 to 30% too narrow, by our tests."], "values": {"electronic_permittivity": 4.2, "refractive_index": 2.05, "principal_refractive_indices": [1.966, 2.086, 2.094], "birefringence": 0.128, "reflectance_below_the_gap": 0.118, "electronic_polarisability_Å3_per_formula_unit": 19.7, "electronic_permittivity_tensor": [[3.87, 0, 0], [0, 4.39, 0], [0, 0, 4.35]], "born_charges_e": [{"site": "Li", "mean": 1.29, "tensor": [[1.38, 0, -0.02], [0, 0.99, 0], [0.2, 0, 1.5]]}, {"site": "Nb1", "mean": 5.76, "tensor": [[6.25, 0, 1.33], [0, 6.04, 0], [0.39, 0, 4.98]]}, {"site": "Nb2", "mean": 6.61, "tensor": [[4.27, 0, 0.12], [0, 8.5, 0], [-0.26, 0, 7.06]]}, {"site": "Nb3", "mean": 7.29, "tensor": [[7.02, 0, -1.24], [0, 6.89, 0], [-0.13, 0, 7.95]]}, {"site": "O1", "mean": -1.64, "tensor": [[-0.98, 0, -0.22], [0, -0.92, 0], [0.07, 0, -3.02]]}, {"site": "O2", "mean": -2.15, "tensor": [[-2.81, 0, -1.0], [0, -1.11, 0], [-1.29, 0, -2.52]]}, {"site": "O3", "mean": -2.77, "tensor": [[-5.56, 0, -0.37], [0, -0.95, 0], [0.04, 0, -1.8]]}, {"site": "O4", "mean": -3.06, "tensor": [[-0.86, 0, 0.12], [0, -1.17, 0], [-0.14, 0, -7.16]]}, {"site": "O5", "mean": -2.49, "tensor": [[-2.2, 0, 0.84], [0, -1.47, 0], [0.87, 0, -3.8]]}, {"site": "O6", "mean": -2.82, "tensor": [[-2.94, 0, 0.07], [0, -4.67, 0], [-0.07, 0, -0.85]]}, {"site": "O7", "mean": -3.06, "tensor": [[-1.05, 0, 0.12], [0, -6.85, 0], [0.35, 0, -1.27]]}, {"site": "O8", "mean": -2.95, "tensor": [[-2.52, 0, 0.24], [0, -5.27, 0], [-0.03, 0, -1.05]]}]}, "structure": {"cell": {"a": 12.977, "b": 3.835, "c": 6.747, "beta": 107.84}, "sites": [["Li", "2a", 0, 0, 0], ["Nb", "2a", 0.0806, 0, 0.5609], ["Nb", "2a", 0.2819, 0, 0.0128], ["Nb", "2a", 0.3826, 0, 0.6104], ["O", "2a", 0.0473, 0, 0.2917], ["O", "2a", 0.1336, 0, 0.9101], ["O", "2a", 0.2365, 0, 0.6327], ["O", "2a", 0.3168, 0, 0.3038], ["O", "2a", 0.4239, 0, 0.9029], ["O", "2a", 0.5433, 0, 0.5917], ["O", "2a", 0.8038, 0, 0.9876], ["O", "2a", 0.9201, 0, 0.6017]], "relaxed_in": "r²SCAN", "starting_structure": "a calculated one from the Alexandria database"}, "ground_state": {"method": "r²SCAN", "program": "dft", "energy_above_hull_meV_per_atom": 63, "magnetic_order": "none"}, "notes_on_the_results": {"notes": ["The remaining notes are on the crystal's structure and ground state.", "The crystal lies 63 meV per atom above another structure of this formula, a measured one (COD 9015591) in space group P2_1/c."]}, "run_times": {"this_property": ["HSE06 single point (12 atoms, 36 k-points): 17 s on 16 vCPUs (Intel Xeon).", "HSE06 DFPT permittivity and Born charges with their ground state (12 atoms, 36 k-points, further k-points of its own for the field's response): 3.3 min on 16 vCPUs (Intel Xeon).", "Together these used 57 vCPU-minutes."]}}